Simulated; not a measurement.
{"formula": "CsB5O8", "space_group": "P2_1/c", "property": "orbital make-up of the electronic states", "method": {"name": "r²SCAN, with Löwdin's projections of the states", "program": "our DFT code", "known_error": "In our tests on 61 crystals, our DFT code and VASP agreed within 0.05 eV on a centre and 1 point on a share nine times in ten, but another choice of orbitals often changes a share by 10 to 60% of itself, and typically moves a centre by 0.1 eV, or by 0.3 for an early metal's d and 0.7 for a metal's p."}, "notes": ["Our DFT code projects the states on free atoms' orbitals, made orthogonal by Löwdin's method, and our own script averages over energy, so counts and shares are approximate.", "A shell's centre is the mean energy of the middle 80% of its filled states, over all its element's atoms, and its marks are the means around their 10% and 90% points. Its count includes its share of the bonds, so a formally empty shell has one too.", "What a shell has below the lowest energy that is counted, as in the 2s bands of N, O and F, is left out, so its count can be short.", "Energies are from the valence-band top, and states are counted down to −12 eV, or −17 for Cs 5p. A shell may have gaps between its marks, so its centre is a mean and needn't be a level. Weight in a distant band can pull a mark far out, and the centre too.", "The shares of the highest filled and the lowest empty state are means over any states that are degenerate with them. Those within 0.3 eV can differ, since a flatter band nearby can outweigh that state.", "The empty d shell of Cs isn't projected on, so the other atoms' shares take in part of that weight.", "These states are calculated without spin–orbit coupling, which would split Cs 5p.", "The remaining notes are on the crystal's structure and ground state.", "The gap in r²SCAN is typically 20 to 30% too narrow, by our tests."], "caution": "Some of these results are doubtful; see the notes after them.", "values": {"filled_shells": {"Cs 5p": {"electrons_per_atom": 6.0, "centre_eV": -5.03, "lower_mark_eV": -5.5, "upper_mark_eV": -3.7}, "B 2p": {"electrons_per_atom": 1.1, "centre_eV": -4.73, "lower_mark_eV": -7.3, "upper_mark_eV": -2.0}, "O 2p": {"electrons_per_atom": 4.9, "centre_eV": -2.81, "lower_mark_eV": -7.2, "upper_mark_eV": -0.4}}, "shares_within_0.3_eV_of_the_valence_band_top_percent": {"O 2p": 96, "B 2p": 3, "the rest": 2}, "shares_within_0.3_eV_of_the_conduction_band_bottom_percent": {"B 2p": 6, "O 2p": 3, "the rest": 91}, "shares_of_the_highest_filled_state_percent": {"O 2p": 97, "B 2p": 2, "the rest": 1}, "shares_of_the_lowest_empty_state_percent": {"B 2p": 3, "O 2p": 1, "the rest": 96}}, "structure": {"cell": {"a": 7.127, "b": 9.652, "c": 11.428, "beta": 116.59}, "sites": [["Cs", "4e", 0.198, 0.0099, 0.2815], ["B", "4e", 0.0311, 0.7541, 0.0182], ["B", "4e", 0.2271, 0.0956, 0.628], ["B", "4e", 0.3333, 0.2176, 0.0229], ["B", "4e", 0.3544, 0.6883, 0.508], ["B", "4e", 0.3684, 0.5867, 0.3208], ["O", "4e", 0.0275, 0.1538, 0.5784], ["O", "4e", 0.1085, 0.192, 0.9446], ["O", "4e", 0.2376, 0.7045, 0.5757], ["O", "4e", 0.2509, 0.6382, 0.3809], ["O", "4e", 0.257, 0.5158, 0.2074], ["O", "4e", 0.3685, 0.1452, 0.5904], ["O", "4e", 0.4232, 0.1097, 0.125], ["O", "4e", 0.439, 0.2189, 0.9383]], "relaxed_in": "r²SCAN", "starting_structure": "a calculated one from the Materials Project"}, "ground_state": {"method": "r²SCAN", "program": "our DFT code", "energy_above_hull_meV_per_atom": 0, "magnetic_order": "none"}, "notes_on_the_results": {"notes": ["The highest energy at which Cs 5p holds most of the states is −4.88 eV, with no empty range between that and the next filled states.", "The rest of the states lies in shells that aren't named, such as most elements' outer s, or in no orbital, as between the atoms. At the conduction-band bottom it is so large that the named shells are a poor description. Most metals' empty p shells aren't projected on, so their neighbours' counts and shares take in part of that weight."]}, "run_times": {"this_property": ["Our DFT code, r²SCAN single point with density of states (56 atoms, 36 k-points, 288-point k-mesh for the density of states): 2.7 min on 16 vCPUs (AMD EPYC)."]}}